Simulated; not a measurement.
{"formula": "MgV4S8", "space_group": "F-43m", "property": "refractive index and optical absorption", "method": {"name": "r²SCAN by independent particles, moved to HSE06's gap, without excitons, local fields, phonons or spin–orbit coupling", "program": "dft", "known_error": "We have no test on magnets, and in our tests on 54 other crystals with direct gaps over 1.2 eV, it missed the refractive index measured below the gap by 3% on average."}, "notes": ["In a magnet one shift for all transitions is crude, and those within an ion's own shell, which colour many such crystals, are missing.", "HSE06 can open a false gap in a magnetic chalcogenide, pnictide or intermetallic compound of V, Cr, Fe, Co or Ni that is really a metal, or make a real gap far too wide: in one of our tests three times the measured one.", "The onsets share the error of HSE06's gap. In our tests on 44 magnetic insulators of 3d metals, HSE06 missed the measured gap, mostly an edge of absorption, by 0.7 eV on average, and was usually too wide.", "The remaining notes are on the crystal's structure and ground state.", "r²SCAN can choose the wrong magnetic order, or give one to a crystal that really has none."], "caution": "Some of these results are doubtful; see the notes after them.", "values": {"refractive_index_at_long_wavelengths": 3.24, "electronic_permittivity": 10.5, "refractive_index_at_589_nm": 4.38, "abbe_number": null, "onset_of_direct_absorption_at_1_per_μm_eV": 1.65, "onset_above_band_gap_eV": 0.01, "onset_of_direct_absorption_at_10_per_μm_eV": 1.65, "direct_absorption_at_589_nm_per_μm": 32, "efficiency_of_an_ideal_solar_cell_0.5_μm_thick_by_direct_absorption_percent": 29.7}, "structure": {"cell": {"a": 9.869}, "sites": [["Mg", "4a", 0, 0, 0], ["V", "16e", 0.3888, 0.3888, 0.3888], ["S", "16e", 0.1388, 0.1388, 0.1388], ["S", "16e", 0.6246, 0.6246, 0.6246]], "relaxed_in": "r²SCAN", "starting_structure": "a calculated one from the Materials Project"}, "ground_state": {"method": "r²SCAN", "program": "dft", "energy_above_hull_meV_per_atom": 11, "magnetic_order": "ferromagnetic"}, "notes_on_the_results": {"notes": ["Every transition is moved up by 0.79 eV, which makes the least direct gap 1.65 eV, as in HSE06. That is also its band gap.", "The transition across r²SCAN's least direct gap, at W, is weak: its Kane energy 2|p|²/m is 0.12 eV, as a mean over polarisations. That is summed over the 2 transitions within about 0.03 eV of the lowest. The first transition at that point whose mean Kane energy is 1 eV or more lies 2.33 eV higher. But absorption is strong just above that gap, so the transition across the least direct gap doesn't describe the edge.", "Up to 9 eV, the mean ε₂, smoothed by 0.1 eV, has 5 peaks, of which the lowest in energy and the most prominent are 8.2 at 1.7 eV, 12 at 2.2 eV, 8.9 at 3.3 eV and 12 at 4.6 eV.", "Light of 589 nm lies above the direct gap, so the index there is the real part of a complex one, which we haven't tested and which can change fast with the wavelength. The index doesn't rise from 656 nm to 486, where it is 3.57 and 3.19, so it has no Abbe number.", "Sunlight (AM1.5G) offers 24.1 mA/cm² above the band gap of 1.65 eV, of which a film 500 nm thick on a mirror, with no reflection at its front, absorbs 23.9. With only the radiative loss of a perfect absorber with that gap, a film's efficiency would be 29.7%.", "The remaining notes are on the crystal's structure and ground state.", "Learned potentials relaxed some other structures of this formula and put them higher, and DFT didn't calculate them, so one may still be lower.", "Without a U, the gap in r²SCAN of a compound with moments on an open d shell can be several times too narrow."]}, "run_times": {"this_property": ["HSE06 single point with band energies (13 atoms, 3×3×3 k-mesh, bands at 3 k-points, spin-polarised): 31 s on 16 vCPUs (AMD EPYC).", "r²SCAN single point with independent-particle optics (13 atoms, 6×6×6 k-mesh, 126 bands, k·p interpolation between the k-points, spin-polarised): 66 s on 4 vCPUs (AMD EPYC).", "r²SCAN single point with independent-particle optics (13 atoms, 6×6×6 k-mesh, 1 k-point for the optics, 39 empty bands, spin-polarised): 52 s on 4 vCPUs (AMD EPYC).", "Together these used 16 vCPU-minutes."]}}